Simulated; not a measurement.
{"formula": "YZr3N4", "space_group": "Pm-3m", "property": "orbital make-up of the electronic states", "method": {"name": "r²SCAN, with Löwdin's projections of the states", "program": "our DFT code", "known_error": "In our tests on 61 crystals, our DFT code and VASP agreed within 0.05 eV on a centre and 1 point on a share nine times in ten, but another choice of orbitals often changes a share by 10 to 60% of itself, and typically moves a centre by 0.1 eV, or by 0.3 for an early metal's d and 0.7 for a metal's p."}, "notes": ["Our DFT code projects the states on free atoms' orbitals, made orthogonal by Löwdin's method, and our own script averages over energy, so counts and shares are approximate.", "A shell's centre is the mean energy of the middle 80% of its filled states, over all its element's atoms, and its marks are the means around their 10% and 90% points. Its count includes its share of the bonds, so a formally empty shell has one too.", "What a shell has below the lowest energy that is counted, as in the 2s bands of N, O and F, is left out, so its count can be short.", "Energies are from the Fermi level, and states are counted down to −12 eV. A shell may have gaps between its marks, so its centre is a mean and needn't be a level. Weight in a distant band can pull a mark far out, and the centre too.", "Densities of states are of both spins, and are converged to about 5%, except beside narrow peaks and in dips. Those at the Fermi level are averaged over about 0.1 eV, so beside a steep edge they take in its tail.", "The rest of the states lies in shells that aren't named, such as most elements' outer s, or in no orbital, as between the atoms. Most metals' empty p shells aren't projected on, so their neighbours' counts and shares take in part of that weight.", "The d shell of Y is wide enough to take in part of the neighbours' states, so its weight in the filled states and at the Fermi level can be too high."], "values": {"filled_shells": {"Y 4d": {"electrons_per_atom": 1.7, "centre_eV": -4.42, "lower_mark_eV": -6.4, "upper_mark_eV": -1.0}, "Zr 4d": {"electrons_per_atom": 2.4, "centre_eV": -4.11, "lower_mark_eV": -6.3, "upper_mark_eV": -0.6}, "N 2p": {"electrons_per_atom": 4.1, "centre_eV": -4.87, "lower_mark_eV": -6.3, "upper_mark_eV": -3.4}}, "states_at_the_fermi_level_per_eV_per_atom": 0.28, "mean_states_per_eV_per_atom_in_ranges_from_the_fermi_level": {"−1.5 to 0 eV": 0.19, "−0.3 to 0 eV": 0.26, "0 to 0.3 eV": 0.32, "0 to 1.5 eV": 0.38}, "shares_at_the_fermi_level_percent": {"Zr 4d": 68, "N 2p": 17, "Y 4d": 11, "the rest": 3}, "states_at_the_fermi_level_per_eV_per_atom_of_its_element": {"Y 4d": 0.25, "Zr 4d": 0.51, "N 2p": 0.096}}, "structure": {"cell": {"a": 4.653}, "sites": [["Y", "1a", 0, 0, 0], ["Zr", "3c", 0, 0.5, 0.5], ["N", "1b", 0.5, 0.5, 0.5], ["N", "3d", 0.5, 0, 0]], "relaxed_in": "r²SCAN", "starting_structure": "a calculated one from the Alexandria database"}, "ground_state": {"method": "r²SCAN", "program": "our DFT code", "energy_above_hull_meV_per_atom": 51, "magnetic_order": "none"}, "notes_on_the_results": {"notes": ["Within 1.5 eV of the Fermi level the density of states, per eV and atom and averaged over about 0.1 eV, is highest (0.46) at the upper end of that range. Within 1.5 eV of the Fermi level it is lowest (0.11) at the lower end of that range."]}, "run_times": {"this_property": ["Our DFT code, r²SCAN single point with density of states (8 atoms, 8×8×8 k-mesh, 14×14×14 k-mesh for the density of states): 14 s on 4 vCPUs (AMD EPYC)."]}}